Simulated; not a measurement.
{"material": "monolayer Sb₂Te₃ on PdBi₂", "family": "contacts to monolayer semiconductors", "design": {"channel": "Sb2Te3", "contact": "PdBi2", "face": null}, "system": "monolayer Sb₂Te₃ on PdBi₂", "channel": "Sb₂Te₃", "contact": "PdBi₂", "contact_structure": "β", "contact_face": "(001)", "method": "One unstrained sheet on a slab of the contact, relaxed in r²SCAN+rVV10 by our DFT code, with 0.1 eV of Gaussian smearing, from a structure that the learned potential PET-MAD had chosen and relaxed. The free sheet's HSE06 band edges, with spin–orbit shifts from r²SCAN in VASP, are placed by the electrostatic potential at the sheet's innermost atoms. The values are the cells' weighted mean.", "check_against_measurements": {"summary": "Against published spectra of 18 monolayers on clean conductors (such as those of Bruix et al.), hole barriers were 0.20 eV off (root mean square, and 0.64 at worst), and the change from one channel to another 0.13 eV off, while three monolayer transistors' electron barriers (Xing et al. and Liu et al.) were 0.16 to 0.63 eV under the calculated ones. The change from one contact to another is much less sure: in those spectra it was 0.23 eV off, no better than predicting no change (0.20), and in devices, mostly of thicker flakes that were calculated as one sheet, it was 0.34 eV off against 0.42, a gain that rests on one laboratory's series, with only 5 of 14 large calculated changes measured at half their size or more. One more measured contact gave no result, as its relaxation didn't settle. A later comparison, with one spectrum each of MoSSe, WSSe, PtTe₂, phosphorene, arsenene and PbI₂ (such as that of Sakano et al.), was worse: their hole barriers were 0.38 eV off (0.73 for phosphorene), and a change of channel 0.41 eV, against 0.73 for predicting none. Beyond those, only the dichalcogenides of Mo and W, PtSe₂, InSe and GaSe were compared. The other properties, the metallic compounds and most of the other contacts weren't.", "properties": {"electron barrier": {"bar": "missed, with an error of 0.23 eV in a change of contact in spectra, against 0.20 for predicting no change, though it met the bar in devices and, over all the spectra, for a change of channel", "least_change_taken_as_resolved": "0.45 eV"}, "hole barrier": {"bar": "missed, with an error of 0.23 eV in a change of contact in spectra, against 0.20 for predicting no change, though it met the bar in devices and, over all the spectra, for a change of channel", "least_change_taken_as_resolved": "0.45 eV"}}, "failed": {"a barrier's change between two contacts, against spectra": "an error in a change of 0.23 eV, against a bar of 0.40 and 0.20 for predicting no change, though it beat that against devices"}}, "limits": "This is an ideal, clean and static contact to an undoped sheet, unlike a metal that is evaporated straight onto one. The free sheet's edges are moved rigidly, which leaves out the contact's screening of the gap and the mixing of their states. Barriers read from transistors can be far lower. Only pure Fe, Co and Ni have spin, and no charge density wave is looked for, though a contact's free top layer can relax into one. The sheet can shift one thin slab's work function by up to about 0.3 eV.", "caution": "Some of these results are doubtful; see the notes after them.", "definitions": "The electron barrier is the sheet's conduction edge less the Fermi level, and the hole barrier the Fermi level less its valence edge. The spacing is between the two facing planes of atoms. The work of separation parts the two without letting either relax.", "free_sheet": {"structure": "quintuple layer", "lattice_A": [4.263, 4.263], "ionisation_energy_eV": 5.16, "electron_affinity_eV": 4.426}, "values": {"electron_barrier_eV": -0.23, "hole_barrier_eV": 0.964, "work_function_of_slab_underside_eV": 3.831, "vacuum_level_change_on_adding_sheet_eV": 0.396, "rigid_work_of_separation_J_per_m2": 0.373, "spacing_between_outer_planes_A": 3.391}, "cells": [{"contact_thickness": "2 layers", "contact_strains": [0.0211, -0.0395], "area_A2": 188.89, "weight": 1, "values": {"electron_barrier_eV": -0.23, "hole_barrier_eV": 0.964, "work_function_of_slab_underside_eV": 3.831, "vacuum_level_change_on_adding_sheet_eV": 0.396, "rigid_work_of_separation_J_per_m2": 0.373, "spacing_between_outer_planes_A": 3.391}, "largest_force_eV_per_A": 0.056, "structure_from_learned_potential": {"cell_A": [[0.0, 7.384, 0.0], [-25.58, 0.0, 0.0], [0.0, 0.0, 35.08]], "symbols": ["Sb", "Sb", "Te", "Te", "Te", "Sb", "Sb", "Te", "Te", "Te", "Sb", "Sb", "Te", "Te", "Te", "Sb", "Sb", "Te", "Te", "Te", "Sb", "Sb", "Te", "Te", "Te", "Sb", "Sb", "Te", "Te", "Te", "Sb", "Sb", "Te", "Te", "Te", "Sb", "Sb", "Te", "Te", "Te", "Sb", "Sb", "Te", "Te", "Te", "Sb", "Sb", "Te", "Te", "Te", "Sb", "Sb", "Te", "Te", "Te", "Sb", "Sb", "Te", "Te", "Te", "Bi", "Bi", "Bi", "Bi", "Bi", "Bi", "Bi", "Bi", "Bi", "Bi", "Bi", "Bi", "Bi", "Bi", "Bi", "Bi", "Bi", "Pd", "Pd", "Pd", "Pd", "Pd", "Pd", "Pd", "Pd", "Pd", "Pd", "Pd", "Pd", "Pd", "Pd", "Pd", "Pd", "Pd", "Bi", "Bi", "Bi", "Bi", "Bi", "Bi", "Bi", "Bi", "Bi", "Bi", "Bi", "Bi", "Bi", "Bi", "Bi", "Bi", "Bi", "Bi", "Bi", "Bi", "Bi", "Bi", "Bi", "Bi", "Bi", "Bi", "Bi", "Bi", "Bi", "Bi", "Bi", "Bi", "Bi", "Bi", "Pd", "Pd", "Pd", "Pd", "Pd", "Pd", "Pd", "Pd", "Pd", "Pd", "Pd", "Pd", "Pd", "Pd", "Pd", "Pd", "Pd", "Bi", "Bi", "Bi", "Bi", "Bi", "Bi", "Bi", "Bi", "Bi", "Bi", "Bi", "Bi", "Bi", "Bi", "Bi", "Bi", "Bi"], "positions_A": [[-31.15, 4.83, 22.379], [-31.166, 7.294, 26.362], [-29.035, 6.06, 24.357], [-31.174, 4.835, 28.072], [-31.152, 7.283, 20.65], [-33.275, 8.529, 22.405], [-33.297, 10.987, 26.364], [-31.159, 9.763, 24.368], [-33.306, 8.53, 28.062], [-33.261, 10.976, 20.663], [-26.918, 4.801, 22.378], [-26.911, 7.274, 26.372], [-24.793, 6.035, 24.364], [-26.902, 4.825, 28.08], [-26.929, 7.296, 20.687], [-29.043, 8.514, 22.407], [-29.041, 10.978, 26.38], [-26.914, 9.745, 24.36], [-29.041, 8.523, 28.075], [-29.043, 10.976, 20.638], [-22.67, 4.793, 22.382], [-22.656, 7.266, 26.358], [-20.528, 6.039, 24.337], [-22.639, 4.802, 28.067], [-22.686, 7.226, 20.652], [-24.782, 8.491, 22.414], [-24.779, 10.958, 26.374], [-22.654, 9.722, 24.361], [-24.772, 8.502, 28.076], [-24.797, 10.929, 20.664], [-18.393, 4.815, 22.378], [-18.392, 7.27, 26.341], [-16.254, 6.039, 24.321], [-18.382, 4.811, 28.042], [-18.391, 7.29, 20.659], [-20.53, 8.496, 22.361], [-20.524, 10.962, 26.351], [-18.391, 9.728, 24.318], [-20.511, 8.498, 28.051], [-20.564, 10.975, 20.646], [-14.094, 4.842, 22.368], [-14.121, 7.291, 26.336], [-11.968, 6.076, 24.32], [-14.127, 4.825, 28.034], [-14.089, 7.293, 20.623], [-16.24, 8.506, 22.369], [-16.256, 10.97, 26.333], [-14.111, 9.756, 24.323], [-16.252, 8.505, 28.036], [-16.232, 10.966, 20.684], [-9.835, 4.849, 22.379], [-9.847, 7.298, 26.346], [-7.709, 6.068, 24.347], [-9.863, 4.845, 28.048], [-9.806, 7.346, 20.668], [-11.972, 8.543, 22.369], [-11.988, 10.992, 26.338], [-9.844, 9.771, 24.328], [-11.997, 8.529, 28.034], [-11.951, 11.014, 20.628], [-3.027, 6.087, 17.479], [-1.48, 3.056, 17.339], [0.052, 0.014, 17.349], [-6.022, 4.76, 17.462], [-4.471, 1.738, 17.317], [-10.468, 6.387, 17.301], [-9.107, 3.427, 17.288], [-7.46, 0.405, 17.344], [-13.489, 5.165, 17.383], [-12.095, 2.068, 17.24], [-18.081, 6.962, 17.062], [-16.527, 3.957, 17.154], [-15.076, 0.89, 17.142], [-21.043, 5.719, 17.272], [-19.516, 2.61, 17.321], [-24.038, 4.437, 17.217], [-22.544, 1.44, 17.373], [-5.189, 6.833, 15.642], [-3.817, 4.019, 15.651], [-2.161, 0.77, 15.648], [-8.094, 5.581, 15.59], [-6.813, 2.681, 15.643], [-12.629, -0.206, 15.529], [-11.412, 4.277, 15.528], [-9.714, 1.168, 15.585], [-15.48, 5.999, 15.447], [-14.27, 3.13, 15.462], [-20.483, 0.58, 15.498], [-18.823, 4.678, 15.442], [-17.415, 1.85, 15.408], [-23.268, 6.718, 15.57], [-21.63, 3.47, 15.534], [-0.946, 5.303, 15.616], [-24.786, 2.153, 15.588], [-3.038, 6.091, 13.756], [-1.499, 3.062, 13.872], [-0.01, 0.017, 13.796], [-6.002, 4.742, 13.755], [-4.453, 1.74, 13.914], [-10.398, 6.407, 13.765], [-9.053, 3.418, 13.828], [-7.408, 0.41, 13.84], [-13.432, 5.176, 13.598], [-12.047, 2.055, 13.782], [-18.091, 6.954, 13.765], [-16.518, 3.968, 13.679], [-15.06, 0.888, 13.768], [-21.091, 5.723, 13.761], [-19.585, 2.619, 13.61], [-24.082, 4.438, 13.885], [-22.611, 1.425, 13.692], [-0.752, 5.212, 10.547], [-24.828, 2.172, 10.547], [-23.323, 6.516, 10.547], [-3.762, 3.909, 10.547], [-2.257, 0.869, 10.547], [-8.276, 5.647, 10.547], [-6.771, 2.606, 10.547], [-5.266, 6.95, 10.547], [-11.285, 4.344, 10.547], [-9.78, 1.303, 10.547], [-15.799, 6.081, 10.547], [-14.295, 3.041, 10.547], [-12.79, 0.0, 10.547], [-18.809, 4.778, 10.547], [-17.304, 1.738, 10.547], [-21.818, 3.475, 10.547], [-20.313, 0.434, 10.547], [-3.009, 6.081, 8.76], [-1.505, 3.041, 8.76], [0.0, 0.0, 8.76], [-6.019, 4.778, 8.76], [-4.514, 1.738, 8.76], [-10.533, 6.516, 8.76], [-9.028, 3.475, 8.76], [-7.524, 0.434, 8.76], [-13.542, 5.212, 8.76], [-12.038, 2.172, 8.76], [-18.056, 6.95, 8.76], [-16.552, 3.909, 8.76], [-15.047, 0.869, 8.76], [-21.066, 5.647, 8.76], [-19.561, 2.606, 8.76], [-24.075, 4.344, 8.76], [-22.57, 1.303, 8.76], [-0.752, 5.212, 7.0], [-24.828, 2.172, 7.0], [-23.323, 6.516, 7.0], [-3.762, 3.909, 7.0], [-2.257, 0.869, 7.0], [-8.276, 5.647, 7.0], [-6.771, 2.606, 7.0], [-5.266, 6.95, 7.0], [-11.285, 4.344, 7.0], [-9.78, 1.303, 7.0], [-15.799, 6.081, 7.0], [-14.295, 3.041, 7.0], [-12.79, 0.0, 7.0], [-18.809, 4.778, 7.0], [-17.304, 1.738, 7.0], [-21.818, 3.475, 7.0], [-20.313, 0.434, 7.0]]}, "structure_after_dft": {"cell_A": [[0.0, 7.384, 0.0], [-25.58, 0.0, 0.0], [0.0, 0.0, 35.08]], "symbols": ["Sb", "Sb", "Te", "Te", "Te", "Sb", "Sb", "Te", "Te", "Te", "Sb", "Sb", "Te", "Te", "Te", "Sb", "Sb", "Te", "Te", "Te", "Sb", "Sb", "Te", "Te", "Te", "Sb", "Sb", "Te", "Te", "Te", "Sb", "Sb", "Te", "Te", "Te", "Sb", "Sb", "Te", "Te", "Te", "Sb", "Sb", "Te", "Te", "Te", "Sb", "Sb", "Te", "Te", "Te", "Sb", "Sb", "Te", "Te", "Te", "Sb", "Sb", "Te", "Te", "Te", "Bi", "Bi", "Bi", "Bi", "Bi", "Bi", "Bi", "Bi", "Bi", "Bi", "Bi", "Bi", "Bi", "Bi", "Bi", "Bi", "Bi", "Pd", "Pd", "Pd", "Pd", "Pd", "Pd", "Pd", "Pd", "Pd", "Pd", "Pd", "Pd", "Pd", "Pd", "Pd", "Pd", "Pd", "Bi", "Bi", "Bi", "Bi", "Bi", "Bi", "Bi", "Bi", "Bi", "Bi", "Bi", "Bi", "Bi", "Bi", "Bi", "Bi", "Bi", "Bi", "Bi", "Bi", "Bi", "Bi", "Bi", "Bi", "Bi", "Bi", "Bi", "Bi", "Bi", "Bi", "Bi", "Bi", "Bi", "Bi", "Pd", "Pd", "Pd", "Pd", "Pd", "Pd", "Pd", "Pd", "Pd", "Pd", "Pd", "Pd", "Pd", "Pd", "Pd", "Pd", "Pd", "Bi", "Bi", "Bi", "Bi", "Bi", "Bi", "Bi", "Bi", "Bi", "Bi", "Bi", "Bi", "Bi", "Bi", "Bi", "Bi", "Bi"], "positions_A": [[-31.158, 4.824, 22.352], [-31.163, 7.294, 26.338], [-29.038, 6.055, 24.345], [-31.173, 4.823, 28.032], [-31.162, 7.267, 20.614], [-33.28, 8.519, 22.37], [-33.292, 10.986, 26.337], [-31.161, 9.751, 24.355], [-33.306, 8.522, 28.024], [-33.272, 10.972, 20.643], [-26.929, 4.801, 22.352], [-26.907, 7.276, 26.336], [-24.791, 6.036, 24.343], [-26.899, 4.82, 28.03], [-26.929, 7.279, 20.645], [-29.051, 8.508, 22.356], [-29.036, 10.977, 26.344], [-26.916, 9.739, 24.34], [-29.036, 8.515, 28.034], [-29.053, 10.97, 20.61], [-22.664, 4.806, 22.353], [-22.652, 7.277, 26.321], [-20.525, 6.051, 24.314], [-22.637, 4.808, 28.014], [-22.676, 7.241, 20.625], [-24.795, 8.489, 22.373], [-24.777, 10.965, 26.332], [-22.653, 9.727, 24.336], [-24.769, 8.503, 28.023], [-24.801, 10.939, 20.644], [-18.394, 4.832, 22.355], [-18.385, 7.284, 26.307], [-16.248, 6.054, 24.305], [-18.379, 4.828, 27.991], [-18.386, 7.306, 20.631], [-20.533, 8.513, 22.328], [-20.521, 10.973, 26.31], [-18.39, 9.745, 24.295], [-20.506, 8.511, 28.0], [-20.546, 10.989, 20.618], [-14.098, 4.85, 22.336], [-14.116, 7.301, 26.305], [-11.972, 6.073, 24.314], [-14.126, 4.827, 27.993], [-14.096, 7.298, 20.605], [-16.242, 8.525, 22.349], [-16.25, 10.984, 26.3], [-14.108, 9.756, 24.315], [-16.253, 8.52, 27.99], [-16.233, 10.983, 20.649], [-9.837, 4.84, 22.36], [-9.845, 7.294, 26.323], [-7.709, 6.06, 24.34], [-9.86, 4.839, 28.014], [-9.816, 7.321, 20.644], [-11.97, 8.546, 22.337], [-11.984, 10.993, 26.313], [-9.844, 9.76, 24.316], [-11.992, 8.528, 27.999], [-11.955, 11.012, 20.612], [-3.005, 6.068, 17.357], [-1.482, 3.058, 17.29], [0.025, 0.048, 17.232], [-5.988, 4.764, 17.36], [-4.499, 1.746, 17.324], [-10.493, 6.428, 17.23], [-9.066, 3.438, 17.254], [-7.491, 0.424, 17.268], [-13.497, 5.172, 17.28], [-12.063, 2.09, 17.221], [-18.031, 6.929, 17.063], [-16.54, 3.938, 17.13], [-15.045, 0.878, 17.127], [-21.036, 5.691, 17.2], [-19.541, 2.572, 17.208], [-24.018, 4.43, 17.205], [-22.565, 1.398, 17.282], [-5.208, 6.899, 15.541], [-3.768, 3.938, 15.536], [-2.283, 0.85, 15.525], [-8.155, 5.58, 15.497], [-6.764, 2.658, 15.527], [-12.706, -0.126, 15.434], [-11.326, 4.288, 15.444], [-9.769, 1.258, 15.477], [-15.57, 6.009, 15.382], [-14.254, 3.101, 15.394], [-20.47, 0.527, 15.399], [-18.864, 4.69, 15.375], [-17.357, 1.809, 15.355], [-23.304, 6.646, 15.446], [-21.757, 3.469, 15.423], [-0.809, 5.254, 15.492], [-24.784, 2.229, 15.465], [-3.013, 6.083, 13.72], [-1.509, 3.052, 13.754], [-0.02, 0.036, 13.733], [-5.986, 4.761, 13.71], [-4.495, 1.741, 13.764], [-10.446, 6.455, 13.699], [-9.019, 3.444, 13.721], [-7.465, 0.427, 13.768], [-13.464, 5.186, 13.578], [-12.028, 2.102, 13.681], [-18.058, 6.936, 13.686], [-16.532, 3.938, 13.623], [-15.036, 0.88, 13.675], [-21.073, 5.682, 13.664], [-19.571, 2.581, 13.587], [-24.076, 4.414, 13.719], [-22.605, 1.371, 13.61], [-0.752, 5.212, 10.657], [-24.828, 2.172, 10.657], [-23.323, 6.516, 10.657], [-3.762, 3.909, 10.657], [-2.257, 0.869, 10.657], [-8.276, 5.647, 10.657], [-6.771, 2.606, 10.657], [-5.266, 6.95, 10.657], [-11.285, 4.344, 10.657], [-9.78, 1.303, 10.657], [-15.799, 6.081, 10.657], [-14.295, 3.041, 10.657], [-12.79, 0.0, 10.657], [-18.809, 4.778, 10.657], [-17.304, 1.738, 10.657], [-21.818, 3.475, 10.657], [-20.313, 0.434, 10.657], [-3.009, 6.081, 8.89], [-1.505, 3.041, 8.89], [0.0, 0.0, 8.89], [-6.019, 4.778, 8.89], [-4.514, 1.738, 8.89], [-10.533, 6.516, 8.89], [-9.028, 3.475, 8.89], [-7.524, 0.434, 8.89], [-13.542, 5.212, 8.89], [-12.038, 2.172, 8.89], [-18.056, 6.95, 8.89], [-16.552, 3.909, 8.89], [-15.047, 0.869, 8.89], [-21.066, 5.647, 8.89], [-19.561, 2.606, 8.89], [-24.075, 4.344, 8.89], [-22.57, 1.303, 8.89], [-0.752, 5.212, 7.116], [-24.828, 2.172, 7.116], [-23.323, 6.516, 7.116], [-3.762, 3.909, 7.116], [-2.257, 0.869, 7.116], [-8.276, 5.647, 7.116], [-6.771, 2.606, 7.116], [-5.266, 6.95, 7.116], [-11.285, 4.344, 7.116], [-9.78, 1.303, 7.116], [-15.799, 6.081, 7.116], [-14.295, 3.041, 7.116], [-12.79, 0.0, 7.116], [-18.809, 4.778, 7.116], [-17.304, 1.738, 7.116], [-21.818, 3.475, 7.116], [-20.313, 0.434, 7.116]]}}], "notes_on_the_results": {"notes": ["the contact's top layer has distorted, by up to 0.24 Å, as in a charge density wave that fits this cell or by the sheet's pull, while the slab's bottom was held flat, so the barriers and the step in the vacuum level include any change that this makes in the contact", "in the slab's own method the sheet's conduction edge lies at +0.00 eV from the Fermi level, so with 0.1 eV of smearing electrons enter that band and hold the Fermi level there; the electron barrier uses HSE06's edge with its spin–orbit shift, which lies at −0.23 eV from that one", "a negative electron barrier means that there is none, and its size is overstated, by up to 0.23 eV, since in the slab's own method, which has no spin–orbit coupling, that band begins to fill so much later"]}, "run_times": ["starting structure from the learned potential PET-MAD (162 atoms): 98 s on 16 vCPUs (AMD EPYC).", "r²SCAN+rVV10 relaxation in our DFT code (162 atoms): 5,532 s on 60 vCPUs (Intel Xeon).", "r²SCAN+rVV10 single point in our DFT code (162 atoms): 795 s on 60 vCPUs (Intel Xeon).", "r²SCAN+rVV10 single points on the whole and its two parts in our DFT code (162 atoms): 1,086 s on 60 vCPUs (Intel Xeon)."]}